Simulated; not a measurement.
{"formula": "CuMg14ZnO16", "space_group": "P4/mmm", "property": "band gap", "method": {"name": "HSE06, without phonons or spin–orbit coupling", "program": "dft", "known_error": "In our tests on nine magnetic oxides of copper, HSE06's gap was always wider than the measured one, by 1.4 eV on average."}, "notes": ["Excitations within a partly filled d shell can absorb light far below this gap.", "The remaining notes are on the crystal's structure and ground state.", "r²SCAN can choose the wrong magnetic order, or give one to a crystal that really has none."], "caution": "The crystal's structure or ground state is in some doubt; see the notes after the results.", "values": {"band_gap_eV": 3.06, "gap_type": null, "least_direct_gap_eV": null, "sizes_of_the_largest_moments_within_atomic_spheres_μB": {"Cu": 0.75}}, "structure": {"cell": {"a": 8.431, "c": 4.202}, "sites": [["Cu", "1a", 0, 0, 0], ["Mg", "2f", 0, 0.5, 0], ["Mg", "4j", 0.2495, 0.2495, 0], ["Mg", "4m", 0.2495, 0, 0.5], ["Mg", "4o", 0.2498, 0.5, 0.5], ["Zn", "1c", 0.5, 0.5, 0], ["O", "1b", 0, 0, 0.5], ["O", "1d", 0.5, 0.5, 0.5], ["O", "2e", 0, 0.5, 0.5], ["O", "4k", 0.2498, 0.2498, 0.5], ["O", "4l", 0.2523, 0, 0], ["O", "4n", 0.2469, 0.5, 0]], "relaxed_in": "r²SCAN", "starting_structure": "a calculated one from the Alexandria database"}, "ground_state": {"method": "r²SCAN", "program": "dft", "energy_above_hull_meV_per_atom": 22, "band_gap_eV": 0.54, "magnetic_order": "antiferromagnetic"}, "notes_on_the_results": {"notes": ["Whether the gap is direct is left open, since the calculated cell, of 64 atoms, is nearly 32 copies of a smaller one, whose bands it folds together.", "The remaining notes are on the crystal's structure and ground state.", "A distortion to a lower symmetry strains the crystal by up to 0.9% and shifts atoms by up to 0.07 Å, which is averaged out in the structure that is given."]}, "run_times": {"this_property": ["HSE06 single point with band energies (64 atoms, 8 k-points, bands at 7 k-points, spin-polarised): 78 s on 32 vCPUs (AMD EPYC)."]}}